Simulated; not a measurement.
{"subject": "a clean grain boundary", "material": "W (bcc)", "boundary": "Σ3 (110)/(114)[1-10] asymmetric tilt boundary", "method": "Plane-wave PAW DFT in our DFT code, at 0 K, without vibrations or spin–orbit coupling. The cell is a periodic bicrystal of 39 atoms, with two equivalent boundaries about 15 Å apart. r²SCAN relaxed its atoms (to 0.01 eV/Å, from a shaken start in place of the program's test for saddles) and its third vector, with the other two held at r²SCAN's bulk lattice. The boundary's energy is the bicrystal's excess over the perfect crystal, on the same k-points in the plane. The work of separation is the energy to part one boundary into two faces in the same repeat, so it has no plastic work and no larger reconstruction. The faces are as the cut leaves them, and may keep part of the boundary. r²SCAN relaxed the faces on a coarser mesh, and their energy is on the bicrystal's. The values in PBEsol and RPBE are single points on r²SCAN's structures, scaled evenly to each method's own bulk volume. The bicrystal's mesh has 160 k-points, a Gaussian smearing of 0.15 eV is extrapolated to none, and the smooth cutoff's middle is 450 eV in r²SCAN, 450 eV in PBEsol and 450 eV in RPBE. The search for lower electronic states was on for these energies.", "search": "Potentials only proposed the structures. 1,217 trials, many with annealing, varied the grains' slide and the boundary's number of atoms, in repeats of up to 3 coincidence cells. Most ran on the learned potential NEP89, and the learned potential PET-MAD ranked the best. The first two searches, which were independent, ended on the same energy. r²SCAN relaxed 2 candidates, and this is the lowest that ended soundly, or the simplest within 0.003 J/m² plus 0.7% of it. The cut is the weakest that the potential found among 16 flat and wavy ones.", "lab_check": "This sort missed its lab check, of clean boundaries in metals. The median of three of our higher-energy boundaries stood for a polycrystal. The energies were measured hot, and ours are at 0 K. Works of separation are unchecked.", "our_tests": "These are of samples from all our crystals. Of 62 boundaries searched again, about three times as long and from other seeds, 4 fell by 3 to 5% in energy and no other by over 1%. In 30, grains 1.7 times as thick changed the energy by 1.3% on average (at most 6.5%), and the excess volume by 0.03 Å (10% of its mean). Relaxing 13 again, with no symmetry and the program's own tolerances and test for saddles, left 12 within 0.5%, while one grain of the other transformed. On six, VASP's r²SCAN was within 3% of our DFT code's in the work of separation, and in the energy within 4%, or 0.003 J/m² for a twin of 0.02.", "geometry": {"disorientation_deg": 60.0, "lower_grain's_directions": {"x": "[1-10]", "y": "[00-1]"}, "r²SCAN_lattice_constants_A": [3.169, 3.169, 3.169], "in_series": ["the misorientation of the (111) twin, on other planes through [1-10], at 35.3° (the plane's inclination to (111))"]}, "boundary_energy_J_m2": {"r²SCAN": 2.157, "PBEsol": 2.044, "RPBE": 1.896}, "work_of_separation_J_m2": {"r²SCAN": 5.45, "PBEsol": 5.63, "RPBE": 4.76}, "agreement": "The methods agree on the sign of the boundary's energy, and span 12% of r²SCAN's value. The methods agree on the sign of the work of separation, and span 16% of r²SCAN's value.", "r²SCAN_plain_faces": {"about": "r²SCAN relaxed the perfect crystal's slab, 14 Å thick or more and in its smallest repeat, at the flat cut on this plane that the potential found weakest. Where the grains' planes differ, it's the mean of their two slabs. The work to those faces is the work of that cleaving less the boundary's energy.", "work_of_cleaving_the_perfect_crystal_J_m2": 7.58, "work_of_separation_to_those_faces_J_m2": 5.42}, "r²SCAN_form": {"about": "A bond joins atoms within 3.83 Å. An atom is disturbed if its nearest shells, of twelve or more atoms, lie, as a root mean square, over a tenth of the shortest bond from their places in either grain. A hole's radius is the distance from its middle to the nearest nucleus. Counts are for one boundary.", "excess_volume_A3_per_A2": 0.26, "repeat_in_coincidence_cells": 1, "repeat's_area_A2": 21.3, "the_boundary's_plane_is": "no mirror or glide plane", "disturbed_atoms_per_nm2": 32.9, "net_bonds_missing_per_nm2": 18.8, "bonds_cut_in_separation_per_nm2": 42.2, "shortest_distances_A": {"bicrystal": {"W–W": 2.51}, "bulk": {"W–W": 2.74}}, "roomiest_hole's_radius_A": {"bicrystal": 2.17, "bulk": 1.77}}, "r²SCAN_sites": {"about": "The 7 most disturbed of the boundary's unlike sites, and then the bulk's.", "columns": ["element", "height_over_the_boundary_A", "in_each_repeat", "bonds", "shortest_bond_A", "mean_bond_A", "voronoi_volume_A3", "bader_charge_e"], "rows": [["W", 0.52, 1, 11, 2.51, 2.8, 15.7, -0.22], ["W", -1.56, 1, 12, 2.51, 2.85, 15.8, -0.15], ["W", 0.97, 1, 14, 2.74, 3.0, 18.0, 0.14], ["W", -1.36, 1, 14, 2.74, 2.97, 17.2, 0.12], ["W", -1.45, 1, 13, 2.69, 2.96, 17.4, 0.03], ["W", 1.83, 1, 13, 2.66, 2.94, 17.1, 0.03], ["W", 2.55, 1, 13, 2.57, 2.9, 16.0, -0.05], ["W", "bulk", null, 14, 2.74, 2.93, 15.9, 0.0]]}, "r²SCAN_other_forms": [{"repeat_in_coincidence_cells": 2, "boundary_energy_J_m2": 2.246, "excess_volume_A3_per_A2": 0.26}], "r²SCAN_structure": {"about": "The relaxed bicrystal, in Cartesian Å. One boundary lies at z = 14.82, and the other at about -2.", "cell": [[4.482, 0.0, 0.0], [2.241, 4.753, 0.0], [-2.241, -0.522, 29.649]], "atoms": ["W 3.36 2.33 0.04", "W 1.12 2.38 2.16", "W 3.36 3.97 2.17", "W 3.36 0.79 2.19", "W 5.60 3.96 4.41", "W 1.12 0.80 4.41", "W 3.36 2.38 4.41", "W 3.36 0.79 6.65", "W 1.12 2.38 6.65", "W 3.36 3.96 6.66", "W 3.36 2.38 8.89", "W 5.60 3.96 8.90", "W 1.12 0.80 8.90", "W 3.36 3.97 11.11", "W 3.36 0.78 11.14", "W 1.12 2.37 11.14", "W 3.36 2.42 13.27", "W 1.12 3.94 13.37", "W 1.12 0.76 13.47", "W 3.36 1.01 15.34", "W 3.36 3.75 15.79", "W 1.12 1.60 16.65", "W 1.12 4.19 17.38", "W 3.36 2.13 18.12", "W 1.12 0.01 18.86", "W 1.12 2.65 19.63", "W 3.36 0.53 20.35", "W 3.36 3.18 21.11", "W 1.12 1.05 21.84", "W 1.12 3.70 22.61", "W 3.36 1.58 23.33", "W 3.36 4.22 24.09", "W 1.12 2.10 24.83", "W -1.12 0.04 25.58", "W 3.36 2.63 26.30", "W 1.12 0.48 27.16", "W 1.12 3.22 27.61", "W 3.36 3.47 29.49", "W -1.12 0.29 29.58"]}, "run_times": ["search for the boundary's low forms, on the learned potential NEP89 (in LAMMPS) and the learned potential PET-MAD, 2 runs: 261 to 310 s each on 16 vCPUs (AMD EPYC).", "r²SCAN relaxation of the bulk, in our DFT code (1 atoms): 18 s on 16 vCPUs (AMD EPYC).", "r²SCAN relaxation of one form of the boundary, with single points of it and of the perfect crystal, in our DFT code, 2 runs (39 to 70 atoms): 215 to 422 s each on 16 vCPUs (AMD EPYC, Intel Xeon).", "r²SCAN single points of the bicrystal and the perfect crystal, in our DFT code, 2 runs (39 to 70 atoms): 878 to 1,180 s each on 16 vCPUs (AMD EPYC, Intel Xeon).", "search for the weakest cut, on the learned potential PET-MAD (39 atoms): 38 s on 16 vCPUs (Intel Xeon).", "r²SCAN relaxation and single point of the cleaved cell, in our DFT code (39 atoms): 1,330 s on 16 vCPUs (Intel Xeon).", "PBEsol relaxation of the bulk, in our DFT code (1 atoms): 13 s on 16 vCPUs (AMD EPYC).", "PBEsol single points of the bicrystal and the perfect crystal, in our DFT code (39 atoms): 1,131 s on 16 vCPUs (AMD EPYC 9755).", "PBEsol single point of the cleaved cell, in our DFT code (39 atoms): 408 s on 16 vCPUs (Intel Xeon).", "RPBE relaxation of the bulk, in our DFT code (1 atoms): 14 s on 16 vCPUs (AMD EPYC).", "RPBE single points of the bicrystal and the perfect crystal, in our DFT code (39 atoms): 1,133 s on 16 vCPUs (AMD EPYC 9755).", "RPBE single point of the cleaved cell, in our DFT code (39 atoms): 602 s on 16 vCPUs (Intel Xeon).", "search for the perfect crystal's weakest flat cut, on the learned potential PET-MAD (7 atoms): 14 s on 8 vCPUs (Intel Xeon).", "r²SCAN relaxation and single point of the cleaved cell, in our DFT code, 2 runs (7 to 19 atoms): 126 to 417 s each on 8 vCPUs (Intel Xeon)."]}